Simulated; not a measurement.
{"material": "amorphous SiO₂/largely crystalline HfO₂ with an oxide layer of 50% Pb and 50% Sr", "family": "dipole layers between amorphous silica and largely crystalline hafnia", "design": {"dopant": "Sr", "codopant": "Pb", "share": 50}, "added_cations_1e14_per_cm2": {"Pb": 3.63, "Sr": 3.63}, "method": "Learned potentials made this structure. NEP89 quenched the two films, and PET-MAD relaxed them, and then, with every mass set to 25 u, melted the middle of the stack at 5000 K, held it at 3200 K for 4.5 ps, cooled it to 1400 K in 9 ps and then to 100 K, and relaxed it. r²SCAN at 500 eV (PAW, Γ point, dipole correction) then relaxed it for up to 12 steps, towards 0.12 eV/Å. Atoms tagged 0 stayed where the potentials put them, and those tagged 2 moved as one body. The undoped stacks' and crystalline oxides' values were calculated beforehand in the DFT code, with the same PAW files. A threshold shift is the vacuum step of a blank, which is the same stack with a layer of HfO₂, less this stack's.", "check_against_measurements": "This method missed its check: for six elements, differences between mean shifts were 0.32 V off, where 0.25 was allowed and predicting no change gives 0.44. That supports a large change's direction, and not its size. The other quantities are unchecked. No measured shift was compared for Pb. Measured with Sr alone, in other stacks: the most negative of five caps of unknown dose (Kirsch et al., Applied Physics Letters, 2008), whose shifts were 0.25 to 0.6 V in size (Sivasubramani et al., VLSI Symposium 2007).", "limits": "There is no silicon channel, gate metal or fixed charge, and the layer was put at the interface by hand. The potentials have no explicit long-range electrostatics. PET-MAD's energies favour large dipoles more than r²SCAN's do, so it probably exaggerates differences between layers. The slab's free faces can set its gap. The melt's height is fixed by an assumed volume for each oxide, which the added thickness mostly repeats.", "note": "This is one small glass. Its step scatters from glass to glass by 0.6 to 1.2 V, depending on the layer, so only the mean of many is a prediction. A state's shares are as the DFT code divides it among the atoms, and another division would give other shares.", "zero_of_the_shifts": "The blank only adds HfO₂ to HfO₂, which should shift nothing, yet its vacuum step lies 0.26 ± 0.05 V from that of the stack with no layer, for an unknown cause. So the zero of these shifts is unsure by about that much, and those from the blank were mostly more negative than the measured ones.", "threshold_shift_of_all_cells_V": {"mean": -1.064, "standard_error": 0.081, "cells": 126, "mean_from_the_stack_with_no_layer": -0.791}, "r2SCAN": {"vacuum_step_hafnia_less_silica_eV": -0.236, "slab_gap_eV": 3.745, "highest_filled_state_shares": {"O": 0.77, "Si": 0.01, "Hf": 0.03, "Pb": 0.19, "Sr": 0.01}, "lowest_empty_state_shares": {"O": 0.39, "Si": 0.02, "Hf": 0.04, "Pb": 0.49, "Sr": 0.04}, "threshold_shift_V": -1.39, "largest_force_left_eV_per_angstrom": 0.243, "dopants": {"Pb": {"effective_coordination_number": 3.07, "oxygen_bond_angstrom": 2.262, "share_of_its_oxygens_on_Si": 0.79, "share_of_its_oxygens_on_Hf": 0.36}, "Sr": {"effective_coordination_number": 5.08, "oxygen_bond_angstrom": 2.547, "share_of_its_oxygens_on_Si": 0.83, "share_of_its_oxygens_on_Hf": 0.22}}, "Si_O_Si_bridges": 41, "oxygens_on_one_Si": 14, "O_O_bonds": 0}, "structure_from_the_learned_potentials": {"cell_angstrom": [10.5, 10.5, 30.0], "elements": "O Si O O O O O O O O O O O Si Si Si O O Si Si O O O O Si Si O Si Si O Si O Si O O O O Si O Si Si O O O Si O O O O O Si O O O O O O O Si O Si O Si O O Si Si Si Si O O O O Hf O O O Hf O O O Hf O O Hf O O Hf Hf O O Hf O O O O Hf O O O O Hf Hf O Hf O Hf Hf O Hf O O O Hf O O Hf O O Hf O O O Hf Hf O Hf O O O O Hf Hf O O Hf O O O O O Hf O O O O Pb Sr O O Pb Sr Pb Sr O O O Sr Pb O", "tags": "1001100011101111001100100000111001101100011111010110100111100001110011001211212221112211222111111221212222212112122211212211211122122112211122211111111111111111", "positions_angstrom": [[8.64, 0.303, 11.475], [8.002, 7.991, 6.377], [7.133, 3.147, 7.748], [7.955, 6.54, 9.826], [1.242, 7.012, 10.824], [8.863, 3.274, 5.84], [6.727, 7.056, 5.99], [1.797, 2.548, 8.827], [0.421, 9.418, 11.91], [5.982, 6.934, 12.528], [3.675, 6.302, 11.201], [3.029, 1.208, 6.913], [1.21, 0.765, 14.976], [7.057, 0.701, 11.198], [7.596, 3.302, 15.544], [3.438, 9.238, 12.731], [7.755, 9.486, 5.715], [6.931, 1.698, 5.491], [5.044, 5.806, 11.916], [5.12, 8.287, 15.409], [6.109, 5.636, 8.123], [7.339, 0.576, 7.852], [1.713, 2.643, 12.995], [2.779, 5.827, 8.729], [5.842, 5.8, 6.536], [6.678, 1.872, 8.618], [9.803, 2.257, 8.296], [6.895, 0.259, 6.293], [4.937, 9.182, 9.873], [2.292, 8.087, 12.97], [0.868, 7.85, 12.192], [10.271, 7.116, 8.508], [10.006, 3.238, 6.977], [6.64, 8.857, 15.289], [6.076, 3.294, 14.948], [5.298, 10.439, 6.295], [5.946, 5.194, 10.636], [0.89, 3.519, 11.888], [10.113, 4.796, 7.423], [2.876, 5.554, 7.129], [8.895, 7.682, 9.167], [0.13, 2.509, 10.862], [10.201, 4.317, 12.6], [6.248, 10.061, 10.356], [9.919, 10.033, 10.821], [7.564, 3.716, 17.095], [8.03, 8.326, 7.962], [1.845, 4.464, 10.951], [1.516, 6.285, 6.544], [6.475, 1.147, 12.587], [2.297, 1.399, 13.94], [4.183, 9.732, 8.461], [7.113, 2.007, 10.172], [0.881, 2.665, 6.328], [4.234, 6.1, 6.405], [9.153, 8.706, 10.329], [2.819, 0.216, 12.908], [3.983, 9.164, 11.191], [2.366, 5.89, 10.357], [3.01, 3.944, 6.936], [10.464, 6.344, 7.084], [6.355, 4.455, 5.721], [4.367, 0.51, 7.498], [10.203, 7.221, 13.127], [0.24, 0.297, 9.659], [6.366, 6.312, 9.54], [2.219, 2.569, 7.247], [7.271, 3.165, 6.135], [0.41, 1.904, 9.411], [5.521, 7.703, 9.568], [9.401, 7.14, 6.078], [5.075, 1.674, 8.401], [7.471, 10.096, 20.773], [9.215, 10.181, 24.081], [3.98, 10.095, 20.489], [0.457, 10.096, 20.417], [5.714, 8.717, 22.688], [9.256, 5.999, 20.367], [2.215, 0.94, 22.501], [2.216, 3.465, 22.689], [7.465, 0.974, 24.457], [7.476, 8.707, 19.328], [5.838, 7.357, 18.772], [9.361, 4.584, 18.889], [7.464, 7.598, 22.977], [3.963, 6.225, 24.448], [7.428, 7.358, 20.871], [3.948, 3.416, 19.276], [2.215, 10.182, 24.082], [3.966, 9.033, 24.508], [9.213, 0.934, 22.498], [5.727, 0.744, 20.352], [8.321, 4.496, 14.661], [8.137, 1.801, 15.342], [2.219, 2.14, 18.892], [7.426, 4.877, 20.476], [7.504, 3.402, 19.087], [3.965, 0.975, 24.452], [2.215, 8.715, 22.69], [5.827, 9.863, 18.819], [5.716, 6.191, 22.496], [2.229, 6.064, 20.33], [3.965, 2.35, 22.982], [9.215, 3.46, 22.692], [5.715, 4.934, 24.078], [7.462, 3.784, 24.507], [3.963, 7.601, 22.979], [0.524, 3.446, 19.339], [7.464, 9.032, 24.504], [3.988, 8.731, 18.915], [3.959, 2.106, 20.845], [0.466, 3.782, 24.507], [5.066, 6.67, 15.51], [5.716, 10.183, 24.081], [9.216, 8.712, 22.689], [0.462, 6.223, 24.457], [9.212, 0.742, 20.352], [4.004, 7.394, 20.699], [9.218, 6.184, 22.496], [2.228, 0.68, 20.299], [2.209, 6.189, 22.498], [3.965, 3.784, 24.507], [0.53, 4.85, 20.748], [0.47, 8.625, 18.95], [0.464, 7.595, 22.982], [9.14, 7.404, 18.91], [5.679, 6.013, 20.345], [4.253, 8.907, 16.684], [0.465, 9.031, 24.509], [7.464, 6.226, 24.449], [5.688, 2.192, 18.913], [2.214, 4.933, 24.08], [7.464, 2.347, 22.983], [2.285, 9.884, 18.657], [2.223, 4.6, 18.825], [0.465, 2.346, 22.981], [5.715, 3.467, 22.687], [0.48, 7.349, 20.773], [3.974, 4.837, 20.684], [0.458, 2.097, 20.86], [5.717, 0.941, 22.5], [9.215, 4.932, 24.081], [0.463, 0.972, 24.453], [7.527, 2.116, 20.765], [9.354, 2.091, 18.786], [9.008, 9.944, 18.745], [10.39, 5.3, 14.498], [7.757, 8.197, 13.154], [2.219, 7.4, 18.791], [4.465, 9.005, 13.992], [6.74, 6.111, 16.953], [5.777, 0.824, 14.901], [1.936, 9.078, 15.693], [9.769, 0.691, 16.658], [3.6, 1.953, 14.703], [4.847, 4.489, 12.811], [5.571, 4.703, 18.671], [7.203, 3.654, 12.493], [4.054, 4.232, 14.853], [0.234, 8.953, 16.993]]}, "structure_after_r2SCAN": {"cell_angstrom": [10.5, 10.5, 30.0], "elements": "O Si O O O O O O O O O O O Si Si Si O O Si Si O O O O Si Si O Si Si O Si O Si O O O O Si O Si Si O O O Si O O O O O Si O O O O O O O Si O Si O Si O O Si Si Si Si O O O O Hf O O O Hf O O O Hf O O Hf O O Hf Hf O O Hf O O O O Hf O O O O Hf Hf O Hf O Hf Hf O Hf O O O Hf O O Hf O O Hf O O O Hf Hf O Hf O O O O Hf Hf O O Hf O O O O O Hf O O O O Pb Sr O O Pb Sr Pb Sr O O O Sr Pb O", "tags": "1001100011101111001100100000111001101100011111010110100111100001110011001211212221112211222111111221212222212112122211212211211122122112211122211111111111111111", "positions_angstrom": [[8.636, 0.371, 11.429], [8.002, 7.991, 6.377], [7.133, 3.147, 7.748], [7.973, 6.523, 9.804], [1.343, 7.245, 10.779], [8.863, 3.274, 5.84], [6.727, 7.056, 5.99], [1.797, 2.548, 8.827], [0.394, 9.536, 11.935], [5.883, 7.206, 12.394], [3.632, 6.254, 11.233], [3.029, 1.208, 6.913], [1.487, 1.156, 14.808], [7.063, 0.798, 11.222], [7.661, 4.214, 15.424], [3.486, 9.543, 12.633], [7.755, 9.486, 5.715], [6.931, 1.698, 5.491], [5.075, 5.936, 11.905], [5.229, 8.973, 15.313], [6.109, 5.636, 8.123], [7.339, 0.576, 7.852], [1.779, 2.995, 12.872], [2.779, 5.827, 8.729], [5.842, 5.8, 6.536], [6.678, 1.872, 8.618], [9.803, 2.257, 8.296], [6.895, 0.259, 6.293], [4.975, 9.24, 9.859], [2.38, 8.373, 12.955], [0.986, 8.025, 12.182], [10.271, 7.116, 8.508], [10.006, 3.238, 6.977], [6.784, 9.426, 15.113], [6.099, 3.837, 15.281], [5.298, 10.439, 6.295], [5.948, 5.276, 10.639], [0.778, 3.662, 11.784], [10.113, 4.796, 7.423], [2.876, 5.554, 7.129], [8.895, 7.682, 9.167], [0.113, 2.52, 10.845], [10.013, 4.358, 12.493], [6.237, 10.165, 10.376], [9.89, 10.064, 10.809], [8.022, 4.795, 16.876], [8.03, 8.326, 7.962], [1.6, 4.652, 10.803], [1.516, 6.285, 6.544], [6.554, 1.396, 12.583], [2.5, 1.759, 13.71], [4.183, 9.732, 8.461], [7.132, 2.07, 10.146], [0.881, 2.665, 6.328], [4.234, 6.1, 6.405], [9.166, 8.715, 10.319], [2.889, 0.552, 12.65], [3.971, 9.262, 11.114], [2.337, 6.008, 10.323], [3.01, 3.944, 6.936], [10.464, 6.344, 7.084], [6.355, 4.455, 5.721], [4.367, 0.51, 7.498], [10.391, 7.286, 13.113], [0.236, 0.298, 9.639], [6.374, 6.358, 9.522], [2.219, 2.569, 7.247], [7.271, 3.165, 6.135], [0.412, 1.897, 9.406], [5.562, 7.766, 9.526], [9.401, 7.14, 6.078], [5.075, 1.674, 8.401], [7.878, 11.445, 20.552], [9.659, 11.562, 23.876], [4.418, 11.441, 20.284], [0.877, 11.463, 20.291], [6.158, 10.099, 22.483], [9.675, 7.316, 20.18], [2.659, 2.322, 22.296], [2.66, 4.847, 22.484], [7.909, 2.356, 24.252], [7.895, 10.033, 19.13], [6.293, 8.648, 18.563], [9.766, 5.901, 18.683], [7.908, 8.98, 22.772], [4.407, 7.606, 24.244], [7.836, 8.713, 20.68], [4.391, 4.742, 19.077], [2.659, 11.564, 23.877], [4.41, 10.414, 24.304], [9.657, 2.316, 22.293], [6.145, 2.062, 20.145], [8.095, 5.43, 14.336], [8.46, 2.87, 15.019], [2.671, 3.461, 18.665], [7.871, 6.214, 20.302], [7.955, 4.714, 18.91], [4.409, 2.356, 24.247], [2.659, 10.097, 22.485], [6.23, 11.173, 18.56], [6.16, 7.573, 22.291], [2.667, 7.382, 20.127], [4.409, 3.731, 22.777], [9.659, 4.842, 22.488], [6.159, 6.316, 23.873], [7.906, 5.166, 24.302], [4.407, 8.982, 22.774], [0.96, 4.776, 19.117], [7.908, 10.414, 24.299], [4.381, 10.028, 18.739], [4.385, 3.459, 20.641], [0.91, 5.163, 24.302], [5.182, 7.398, 15.638], [6.16, 11.565, 23.876], [9.66, 10.093, 22.484], [0.906, 7.604, 24.252], [9.647, 2.094, 20.16], [4.435, 8.747, 20.476], [9.662, 7.566, 22.292], [2.66, 2.034, 20.112], [2.653, 7.57, 22.294], [4.409, 5.166, 24.302], [0.962, 6.2, 20.515], [0.883, 9.96, 18.872], [0.908, 8.977, 22.778], [9.546, 8.724, 18.768], [6.136, 7.349, 20.17], [4.509, 9.906, 16.478], [0.909, 10.413, 24.304], [7.908, 7.607, 24.244], [6.117, 3.497, 18.726], [2.658, 6.314, 23.876], [7.908, 3.729, 22.778], [2.674, 11.183, 18.526], [2.669, 5.927, 18.625], [0.909, 3.728, 22.776], [6.159, 4.848, 22.482], [0.926, 8.696, 20.59], [4.42, 6.187, 20.467], [0.91, 3.47, 20.651], [6.161, 2.322, 22.295], [9.659, 6.314, 23.876], [0.907, 2.354, 24.248], [7.983, 3.47, 20.558], [9.834, 3.399, 18.574], [9.446, 11.269, 18.58], [10.365, 5.406, 14.369], [7.791, 7.938, 13.378], [2.62, 8.702, 18.576], [4.54, 9.463, 13.864], [7.097, 7.259, 16.829], [5.995, 1.373, 14.965], [2.08, 9.525, 15.648], [10.206, 1.838, 16.449], [3.826, 2.362, 14.395], [5.047, 4.679, 12.898], [6.074, 5.983, 18.512], [7.436, 3.773, 12.356], [4.091, 4.589, 14.835], [0.52, 10.114, 16.924]]}, "run_times": ["melt and quench of 2 cells with the learned potential PET-MAD, 64 runs (160 atoms): 3,573 to 6,079 s each on 4 vCPUs (AMD EPYC, Intel Xeon).", "r²SCAN relaxation, 128 runs (160 atoms): 104 to 586 s each on 16 vCPUs (AMD EPYC, Intel Xeon).", "HSE06 single point, 4 runs (160 atoms): 405 to 635 s each on 16 vCPUs (AMD EPYC)."]}